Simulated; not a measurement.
{"formula": "CaZnIn2", "space_group": "Cmcm", "property": "Bader charges", "method": {"name": "r²SCAN, with Bader's analysis of the density", "program": "our DFT code", "known_error": "In our tests on over 100 crystals, our DFT code's and VASP's mean charges of an element differed by 0.01 e in the median, and by about 0.3 e at most, in perchlorates, where our DFT code's match a calculation with all the electrons."}, "notes": ["A Bader charge is not an oxidation state: in a salt it's usually smaller, and in an alloy it also counts how the atoms share the space.", "Our own script averages the atoms' charges, and gives any maximum of the density on a bond between two like atoms of a non-metal or metalloid to those atoms.", "Electrons between the atoms, as in an electride, count as an atom's unless the density has a maximum there."], "values": {"mean_charges_e": {"Ca": 1.35, "Zn": -0.47, "In": -0.44}, "mean_basin_volumes_Å3": {"Ca": 15.3, "Zn": 21.0, "In": 29.1}}, "structure": {"cell": {"a": 4.526, "b": 11.237, "c": 7.427}, "sites": [["Ca", "4c", 0, 0.0725, 0.25], ["Zn", "4c", 0, 0.7898, 0.25], ["In", "8f", 0, 0.3651, 0.0489]], "relaxed_in": "r²SCAN", "starting_structure": "a calculated one from the Alexandria database"}, "ground_state": {"method": "r²SCAN", "program": "our DFT code", "energy_above_hull_meV_per_atom": 75, "magnetic_order": "none"}, "run_times": {"this_property": ["Our DFT code, r²SCAN single point with Bader charges (8 atoms, 540 k-points): 30 s on 4 vCPUs (AMD EPYC)."]}}